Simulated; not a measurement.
{"formula": "YPt6Ga4", "space_group": "P-6m2", "property": "relaxed structure and formation energy", "method": {"name": "r²SCAN", "program": "our DFT code", "known_error": "On alloys and other crystals with few anions or none in our tests, it missed measured formation enthalpies by 0.05 eV per atom and volumes by 1.5% on average. Its competing phases and elements may have used any of our builds. Put on one zero, their energies agreed within 0.13 meV per atom in nine of ten, but about one magnetic run in fifty ended in another state."}, "notes": ["A learned potential took the relaxation's first steps, and DFT finished it. No distortion of lower symmetry was looked for, except any that an order of spins or orbitals brings, so the crystal may be unstable against one.", "The values with spin–orbit coupling rest on a further run, with no atom moved. All the others leave it out. In our tests on six compounds, our DFT code and VASP differed by 0.01 eV per atom on average in the coupling's effect on the formation energy.", "The hull is built from a list of measured and predicted phases of these elements, in the same method. Most of those were relaxed by a learned potential and then loosely by DFT, which in a few left the potential's cell as it was.", "In our tests the cohesive energies of 22 transition metals missed by 0.4 eV per atom on average, and a compound carries its elements' errors in proportion.", "The states at the Fermi level are averaged over about 0.1 eV.", "A label such as Pt1 counts that element's sites, in the structure's order.", "The formation energy is relative to hcp Y (ferromagnetic in r²SCAN, unlike the real metal; the moments lower that metal by about 40 meV per Y atom), fcc Pt and α-Ga.", "Our list of phases has no other structure of this formula, so none was compared."], "values": {"formation_energy_eV_per_atom": -0.86, "energy_above_hull_meV_per_atom": 8, "cohesive_energy_eV_per_atom": 5.37, "band_gap_eV": 0.0, "states_at_fermi_level_per_eV_per_atom": 0.43, "unenhanced_sommerfeld_coefficient_mJ_per_K2_per_mol_of_atoms": 1.02, "density_g_per_cm3": 14.21, "volume_Å3_per_atom": 16.35, "magnetic_order": "none", "formation_energy_with_spin_orbit_eV_per_atom": -0.824, "band_gap_with_spin_orbit_eV": 0.0, "states_at_fermi_level_with_spin_orbit_per_eV_per_atom": 0.41, "dimensions_of_bonding": 3, "is_polar": false, "nearest_neighbours_Å": {"Pt–Ga": 2.48, "Y–Pt": 3.14}, "neighbours": {"Y": "6 Pt at 3.14 Å and 6 Ga at 3.16 Å", "Pt1": "5 Ga (1 at 2.54 and 4 at 2.58 Å) and 6 Pt (2 at 2.92 and 4 at 2.97 Å)", "Pt2": "4 Ga (2 at 2.48 and 2 at 2.61 Å), 6 Pt (4 at 2.97 and 2 at 3.04 Å) and 2 Y at 3.14 Å [distorted cuboctahedron]", "Ga1": "9 Pt (3 at 2.54 and 6 at 2.61 Å) [tricapped trigonal prism]", "Ga2": "6 Pt (2 at 2.48 and 4 at 2.58 Å), 2 Ga at 3.00 Å and 2 Y at 3.16 Å"}, "shortest_distances_of_other_pairs_Å": {"Y–Y": 3.87}, "lowest_mixture_of_other_formulas": [{"formula": "PtGa", "space_group": "P6_3/mmc", "share_of_atoms": 0.409, "formation_energy_eV_per_atom": -0.708, "structure_is_from": "Alexandria"}, {"formula": "Y2Pt9Ga3", "space_group": "C2/c", "share_of_atoms": 0.318, "formation_energy_eV_per_atom": -0.935, "structure_is_by_analogy": true}, {"formula": "YPt3Ga2", "space_group": "P6_3/mmc", "share_of_atoms": 0.273, "formation_energy_eV_per_atom": -1.028, "structure_is_from": "Alexandria"}], "energy_above_that_mixture_meV_per_atom": 8}, "structure": {"cell": {"a": 7.323, "c": 3.872}, "sites": [["Y", "1a", 0, 0, 0], ["Pt", "3j", 0.5335, 0.4665, 0], ["Pt", "3k", 0.195, 0.805, 0.5], ["Ga", "1c", "1/3", "2/3", 0], ["Ga", "3k", 0.8032, 0.1968, 0.5]], "relaxed_in": "r²SCAN", "before_relaxation": {"source": "a calculated one from the Alexandria database", "space_group": "P-6m2", "cell": {"a": 7.404, "c": 3.889}, "sites": [["Y", "1a", 0, 0, 0], ["Pt", "3j", 0.5332, 0.4668, 0], ["Pt", "3k", 0.1938, 0.8062, 0.5], ["Ga", "1c", "1/3", "2/3", 0], ["Ga", "3k", 0.8029, 0.1971, 0.5]]}}, "notes_on_the_results": {"notes": ["The relaxed crystal is itself among the listed phases, one from Alexandria.", "No lower state came from starting with parallel spins."]}, "run_times": {"relaxation_and_ground_state": ["The learned potential PET-MAD, first guess at the structure, which DFT may not use (11 atoms): 11 s on 4 vCPUs (AMD EPYC).", "Our DFT code, r²SCAN single point, 5 runs (11 atoms): from 9 s (54 k-points, spin-polarised) to 24 s (637 k-points) on 4 vCPUs (AMD EPYC), summing to 82 s.", "Our DFT code, r²SCAN relaxation (11 atoms, 250 k-points, 5 steps): 15 s on 16 vCPUs (AMD EPYC).", "Our DFT code, r²SCAN single point with band energies (11 atoms, 270 k-points, bands at 128 k-points): 14 s on 16 vCPUs (AMD EPYC).", "Our DFT code, r²SCAN single point with density of states (11 atoms, 128 k-points, 1,024-point k-mesh for the density of states): 21 s on 4 vCPUs (AMD EPYC).", "Our DFT code, r²SCAN+SOC single point with density of states (11 atoms, 128 k-points, 1,024-point k-mesh for the density of states): 31 s on 16 vCPUs (AMD EPYC).", "Together these used 24 vCPU-minutes."]}}